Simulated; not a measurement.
{"formula": "AgVF6", "space_group": "C2/m", "property": "large polarons", "method": {"name": "r²SCAN, by Fröhlich's model and Feynman's solution of it, from the band masses, the Born charges and the vibrations at Γ", "program": "dft", "known_error": "In our tests on six simple semiconductors and halides, the electrons' coupling lay within 20% of the value that follows from measurements in five (listed by Devreese, arXiv:cond-mat/0004497) and was half of it in CuCl (whose measured phonon we took from memory), and holes, edges of d or f bands and compounds of Pb, Bi or Po weren't tested."}, "notes": ["Masses are in electron masses, at the polar phonons' energy from each band edge, and α is the Fröhlich coupling. The model leaves out short-range forces, which can trap a carrier whatever its α.", "Here k is in the reciprocal vectors of the cell that is given.", "The remaining notes are on the crystal's structure and ground state.", "r²SCAN puts Cu's and Ag's filled d levels too high, so such a compound's gap is typically 1 to 2 eV too narrow, and can close."], "caution": "Some of these results are doubtful; see the notes after them.", "structure": {"cell": {"a": 8.079, "b": 6.165, "c": 5.184, "beta": 116.81}, "sites": [["Ag", "2a", 0, 0, 0], ["V", "2d", 0, 0.5, 0.5], ["F", "4i", 0.271, 0, 0.4714], ["F", "8j", 0.0702, 0.2954, 0.7736]], "relaxed_in": "r²SCAN", "starting_structure": "a calculated one, made by putting other elements into a structure from the Materials Project or the Crystallography Open Database and relaxing it with the learned potential PET-OMat"}, "values": {"electron_frohlich_coupling": null, "electron_polaron_binding_meV": null, "electron_polaron_mass_m_e": null, "hole_frohlich_coupling": null, "hole_polaron_binding_meV": null, "hole_polaron_mass_m_e": null, "mean_longitudinal_polar_phonon_meV": null}, "ground_state": {"method": "r²SCAN", "program": "dft", "energy_above_hull_meV_per_atom": 9, "magnetic_order": "none"}, "notes_on_the_results": {"notes": ["A vibration at Γ is imaginary, at 32i cm⁻¹, so the crystal would distort. That vibration's kinetic energy is 100% F.", "ε∞ is 4.20. What follows is for the undistorted crystal, and leaves out any vibration that stays imaginary with the long wave's own field. By the others, 1/ε∞ − 1/ε₀, as a mean over directions, is 0.111. The longitudinal polar modes that screen most lie between 12 and 89 meV. One mean stands for them only roughly. Of all this, only ε∞ counts as a value.", "Electrons, at the zone-boundary point k = (1, 0, −0.5): the conductivity mass is 3.6, and α uses ⟨√m⟩² = 4.2. Summed over the polar modes, α is 4.47, and with a mean phonon of 41 meV the length √(ħ/2mω) is 4.7 Å. The polaron is bound by 197 meV, and its mass is 17. With the band's anisotropy, the coupling is taken to add to the polaron's mass as α = 5.32 would in a round band. By direction and band, the masses run from about 2.5 to 16 or more, so one mass stands for them only roughly. So heavy a carrier, with so short a length, may really be a small polaron, which this model doesn't describe. None of these numbers for the electrons counts as a value, since the crystal would distort, and since in r²SCAN another valley at a point near k = (0.91, 0, −0.08), or a flat stretch of the band, lies within 0.05 eV of their edge, and the model leaves that out.", "Holes, at the zone-boundary point k = (1, 0, −0.5): the conductivity mass is 1.8, and α uses ⟨√m⟩² = 2.3. Summed over the polar modes, α is 3.43, and with a mean phonon of 40 meV the length √(ħ/2mω) is 6.5 Å. The polaron is bound by 144 meV, and its mass is 5.3. With the band's anisotropy, the coupling is taken to add to the polaron's mass as α = 4.46 would in a round band. By direction and band, the masses run from about 0.97 to 22 or more, so one mass stands for them only roughly. At 0.87 Å⁻¹ from this edge the band is still within 0.04 eV of it, where even the heaviest fitted mass would put it 0.13 eV away. So the band is flatter along that way than the model takes it to be, or has another valley there, and these carriers' values are rough. Another valley at the zone-boundary point k = (0.5, 0.5, 0), 0.10 eV further from the gap, is left out. None of these numbers for the holes counts as a value, since the crystal would distort.", "With so narrow a calculated gap, ε∞ and a light band's mass can be far off, and the polarons' values with them.", "The remaining notes are on the crystal's structure and ground state.", "The crystal's relaxation moved far from the starting structure.", "The crystal lies 9 meV per atom above another structure of this formula, one from Alexandria in space group R-3."]}, "run_times": {"this_property": ["r²SCAN DFPT Γ-point phonons, permittivity and Born charges with their ground state (8 atoms, 6×6×6 k-mesh, further k-points of its own for the field's response): 2.3 min on 4 vCPUs (AMD EPYC).", "r²SCAN single point with band energies, 7 runs (8 atoms, 80 k-points): from 5 s (bands at 8 k-points) to 11 s (bands at 35 k-points) on 4 vCPUs (AMD EPYC), summing to 47 s.", "Together these used 12 vCPU-minutes."]}}